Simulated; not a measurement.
{"formula": "Bi6PuO12", "space_group": "R-3", "property": "band gap", "method": {"name": "HSE06, without phonons or spin–orbit coupling, but for the values that name the coupling", "program": "dft", "known_error": "In our three tests on gaps that end in an empty f level, HSE06 without spin–orbit coupling lay 0 to 1.1 eV above the measured optical gap."}, "notes": ["The change that spin–orbit coupling makes to the gap is from HSE06 made self-consistent with it.", "Coordinates of k are in the reciprocal axes of the conventional cell."], "structure": {"cell": {"a": 10.548, "c": 9.537}, "sites": [["Bi", "18f", 0.0451, 0.2355, 0.6565], ["Pu", "3a", 0, 0, 0], ["O", "18f", 0.0396, 0.1769, 0.8789], ["O", "18f", 0.038, 0.197, 0.3856]], "relaxed_in": "r²SCAN", "starting_structure": "a calculated one from the Alexandria database"}, "values": {"band_gap_eV": 3.21, "gap_type": "direct", "valence_top_at": "zone-boundary point k = (0.5, 0, 0.5)", "conduction_bottom_at": "zone-boundary point k = (0.5, 0, 0.5)", "least_direct_gap_eV": 3.21, "band_gap_with_spin_orbit_eV": 2.63, "gap_type_with_spin_orbit": "indirect", "least_direct_gap_with_spin_orbit_eV": 2.68}, "ground_state": {"method": "r²SCAN", "program": "dft", "energy_above_hull_meV_per_atom": 29, "band_gap_eV": 1.23, "band_gap_with_spin_orbit_eV": 0.99, "magnetic_order": "none"}, "notes_on_the_results": {"notes": ["The coupling changes the ground state's gap by at most a third, and on average narrows its direct gaps by under a third of the least one, so the bands are taken not to be inverted by it.", "The remaining notes are on the crystal's structure and ground state.", "The crystal lies 29 meV per atom above another structure of this formula, one from Alexandria in space group P-1, which starts out like this one and relaxes to a lower minimum."]}, "run_times": {"this_property": ["HSE06 single point with band energies, 2 runs (19 atoms): 1.9 min (3×3×3 k-mesh, bands at 4 k-points) and 1.9 min (54 k-points, bands at 2 k-points) on 16 vCPUs.", "HSE06+SOC single point with band energies (19 atoms, 54 k-points, bands at 1 k-point): 13 min on 16 vCPUs (Intel Xeon).", "Together these used 4.4 vCPU-hours."]}}